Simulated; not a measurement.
{"formula": "FeGa3", "space_group": "P4_2/mnm", "property": "relaxed structure and ground state", "method": {"name": "vdW-DF3-opt2", "program": "VASP 6.6.1", "in_general": "The crystal is relaxed with density functional theory in VASP, a plane-wave PAW code, using vdW-DF3-opt2, a nonlocal van der Waals functional, with spin. DFT starts from a learned potential's guess (PET-MAD or PET-OMat) where that lies near the starting structure, and from the starting structure too where the guess goes far. A few collinear magnetic orders are tried wherever a moment survives, and the relaxation keeps the starting symmetry unless such an order lowers it. All this is at 0 K, for perfectly ordered crystals, without zero-point energy, spin–orbit coupling or a Hubbard U. VASP gives the energies, forces and stresses, and our own optimiser moves the atoms and the cell, with the stress corrected for the finite cutoff."}, "structure": {"cell": {"a": 6.227, "c": 6.534}, "sites": [["Fe", "4f", 0.1566, 0.1566, 0], ["Ga", "4c", 0, 0.5, 0], ["Ga", "8j", 0.3447, 0.3447, 0.2626]], "relaxed_in": "vdW-DF3-opt2", "starting_structure": "a measured one from the Crystallography Open Database", "before_relaxation": {"space_group": "P4_2/mnm", "cell": {"a": 6.263, "c": 6.555}, "sites": [["Fe", "4f", 0.1563, 0.1563, 0], ["Ga", "4c", 0, 0.5, 0], ["Ga", "8j", 0.3444, 0.3444, 0.262]]}}, "values": {"volume_Å3_per_atom": 15.84, "density_g_per_cm3": 6.95, "formation_energy_eV_per_atom": -0.232, "band_gap_eV": 0.44, "least_direct_gap_eV": 0.67, "magnetic_order": "none"}, "measured": ["Measured at an unlisted temperature: a = 6.263 Å and c = 6.555 Å (Häussermann et al., Journal of Solid State Chemistry 165, 94, 2002; COD 1534868). The relaxed volume is 1.5% smaller. In the measured cell, the relaxed fractional coordinates put every atom within 0.01 Å of its measured place."], "notes_on_the_results": {"notes": ["Relaxed FeGa₃: space group P4_2/mnm, 16 atoms in the primitive cell, 15.84 Å³ per atom, 6.95 g/cm³", "Neighbours: Fe has 8 Ga (2 at 2.35, 2 at 2.38 and 4 at 2.49 Å) and 1 Fe at 2.76 Å. Ga1 has 2 Fe at 2.35 Å (180° apart) and 8 Ga (4 at 2.82 and 4 at 2.91 Å). Ga2 has 3 Fe (1 at 2.38 and 2 at 2.49 Å) and 5 Ga (1 at 2.74, 2 at 2.82 and 2 at 2.91 Å).", "Formation energy: −0.232 eV per atom, from ferromagnetic bcc Fe (space group Im-3m) and α-Ga (space group Cmce).", "Magnetism: no moments survive from a start with parallel spins.", "Band gap (vdW-DF3-opt2): 0.44 eV, indirect, from a point near k = (0.49, 0.39, 0.5) to a point near k = (0, 0, 0.4). The least direct gap is 0.67 eV, at a point near k = (0, 0, 0.38). Here k is in the reciprocal axes of the conventional cell."]}, "run_times": {"this_calculation": ["VASP, vdW-DF3-opt2 single point, 3 runs (16 atoms): from 70 s (3×3×3 k-mesh, spin-polarised, light settings) to 2.0 min (128 k-points) on 32 vCPUs, summing to 4.6 min.", "The learned potential PET-OMat, finite-difference Hessian to precondition DFT's relaxation (16 atoms): 9 s on 4 vCPUs (AMD EPYC).", "VASP, vdW-DF3-opt2 relaxation (16 atoms, 36 k-points, 4 steps): 3.7 min on 32 vCPUs (AMD EPYC).", "VASP, vdW-DF3-opt2 single point with band energies (16 atoms, 5×5×5 k-mesh, bands at 99 k-points): 4.5 min on 32 vCPUs (AMD EPYC).", "Together these used 6.8 vCPU-hours."]}}